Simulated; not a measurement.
{"material": "amorphous Sb₃₇S₆₃", "nominal_atomic_percent": {"S": 63.0, "Sb": 37.0}, "how_its_cells_were_made": "A learned potential (a NEP) cooled 6 melts of about 100 atoms (starting temperature 1200 K) at 0.7 K/ps, under 0.3 GPa, and another, PET-MAD, annealed them. VASP, in r²SCAN+rVV10 without spin, then relaxed each glass's atoms and volume at 0 K. The melts were cooled under a load, which was chosen to bring six trial glasses near their measured densities. So fast a quench leaves more disorder than a real glass has, and the composition may really crystallise or unmix.", "cells": 6, "density": {"method": "The volume that VASP's r²SCAN+rVV10 gave after the learned potential's quench.", "known_error": "It was about 4% under the measured density in 32 chalcogenide glasses and films.", "g_per_cm3": 4.0}, "thermal_conductivity": {"method": "Calculated by the harmonic theory of Allen and Feldman, in r²SCAN+rVV10 without spin, by our plane-wave PAW DFT code. That relaxed each cell's atoms again at its volume, to 0.003 eV/Å, and found its force constants by perturbation theory, at 300 eV and Γ. They were interpolated to 4×4×4 wavevectors, with the long-ranged forces of the Born charges. Those forces are left out in cells 2, 3 and 6, where the filled and empty levels at that k-point, which may be a defect's, lie within 0.5 eV, and the levels there are smeared by 0.05 eV. A mode's diffusivity sums its couplings to the others by the heat flux, and we gave that sum's delta function a Gaussian's standard deviation of 0.48 to 0.53 meV, which is four spacings of the lower half of the modes. The modes have Bose–Einstein statistics, and the structure is frozen at every temperature. Anharmonicity, the long free paths of sound waves, any electrons' heat and a film's interfaces are left out.", "known_error": "It usually reads low, and it failed its check on changes. For about 35 chalcogenide glasses and films at room temperature, it gave a median of about 0.75 of the measured value, and 0.6 to 1.15 for eight in ten. Most bulk selenides read about 0.7, as did Ge₂Sb₂Te₅, the best-measured film, while one laboratory's films and two Te-rich glasses mostly read high. It followed the changes among bulk Ge–Ga–Se glasses, but among like tellurides it did worse than assuming none. Other temperatures are unchecked, and many such glasses soften or crystallise below 600 K.", "numerical_tests": "In tests on about ten chalcogenide cells, another k-point moved the value at 300 K by up to 4%, and the recommended 500 eV by about 1% at most. Leaving out the Born charges' forces lowered it by 2 to 6%. VASP's force constants, with our own sum, gave 7% more in one cell. Twice the atoms moved GeSe₂'s by −1 ± 3%.", "cautions": ["Some of these results are doubtful; see the notes after them."], "at_300_k_w_per_m_k": 0.208, "its_standard_error_over_the_cells": 0.005, "by_cell_at_300_k_w_per_m_k": {"1": 0.206, "2": 0.192, "3": 0.207, "4": 0.209, "5": 0.228, "6": 0.207}, "thermal_diffusivity_at_300_k_mm2_per_s": 0.147, "by_temperature_w_per_m_k": {"100 K": 0.162, "150 K": 0.185, "200 K": 0.198, "250 K": 0.204, "300 K": 0.208, "400 K": 0.213, "500 K": 0.215, "600 K": 0.216}, "notes_on_the_results": {"cautions": ["In cell 3, some interpolated modes away from Γ are imaginary, and are left out."]}}, "minimum_thermal_conductivity": {"method": "Cahill and Pohl's formula, for comparison, with the speeds of sound from Voigt's averages of VASP's r²SCAN+rVV10 elastic constants. For those a learned potential proposed how the ions follow a strain.", "known_error": "It reads high. For about 35 chalcogenides, the value at 300 K was a median 1.3 times the measured one, and 1.1 to 2.1 for eight in ten. Such cells' Young's moduli average about 14% under the measured ones, so the speeds are probably a little low.", "longitudinal_and_transverse_speeds_km_per_s": [2.67, 1.44], "at_300_k_w_per_m_k": 0.34, "at_high_temperature_w_per_m_k": 0.34}, "thermodynamics": {"method": "Our harmonic sums over the same r²SCAN+rVV10 modes of our DFT code, at constant volume.", "known_error": "They weren't checked against measurements. They leave out anharmonicity, expansion, the glass transition and the configurational entropy.", "heat_capacity_j_per_g_k": {"100 K": 0.233, "150 K": 0.292, "200 K": 0.324, "250 K": 0.342, "300 K": 0.353, "400 K": 0.365, "500 K": 0.371, "600 K": 0.375}, "vibrational_entropy_at_300_k_j_per_k_and_mole_of_atoms": 36.2, "zero_point_energy_mev_per_atom": 33.0}, "vibrations": {"method": "Our sums over the same harmonic r²SCAN+rVV10 modes and Allen–Feldman diffusivities of our DFT code, with the cells pooled. A participation ratio is 1 where all atoms share a mode's energy equally.", "known_error": "They weren't checked against measurements. In four cells of various glasses, VASP's wavenumbers agreed within about 5 cm⁻¹ (root mean square). So small a cell describes the lowest band poorly, and overstates a localised mode's participation ratio.", "columns": ["per cent of the modes", "their mean diffusivity in mm²/s", "per cent of the conductivity at 300 K", "their mean participation ratio at Γ", "per cent of the infrared intensity at Γ, by the Born charges of cells 1, 4 and 5"], "by_wavenumber_per_cm": {"0 to 50": [11.9, 0.36, 31.4, 0.35, 1.7], "50 to 100": [20.3, 0.179, 26.5, 0.35, 6.1], "100 to 150": [17.5, 0.117, 14.6, 0.32, 12.8], "150 to 200": [8.9, 0.069, 4.3, 0.19, 16.0], "200 to 250": [7.4, 0.068, 3.3, 0.12, 20.8], "250 to 300": [16.4, 0.115, 12.0, 0.24, 29.7], "300 to 350": [15.0, 0.085, 7.7, 0.21, 11.4], "350 to 400": [1.7, 0.016, 0.2, 0.05, 0.8], "450 to 500": [0.6, 0.0, 0.0, 0.02, 0.4], "500 to 550": [0.3, 0.0, 0.0, 0.02, 0.2], "550 to 600": [0.1, 0.0, 0.0, 0.02, 0.0]}}, "run_times": ["r²SCAN+rVV10 relaxation, perturbation theory with a field and Allen–Feldman sums in our DFT code, 3 runs (98 to 102 atoms): 522 to 753 s each on 16 vCPUs (AMD EPYC).", "r²SCAN+rVV10 relaxation, perturbation theory and Allen–Feldman sums in our DFT code, 3 runs (98 to 102 atoms): 508 to 638 s each on 16 vCPUs (AMD EPYC)."]}